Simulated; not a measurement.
{"material": "amorphous La₄₉Hf₂₈Zr₂₃ oxide", "family": "amorphous high-κ oxides", "design": {"base": "La", "second": "Zr", "second_percent": 23, "third": "Hf", "third_percent": 28, "fourth": null, "fourth_percent": 0, "nitrogen": 0}, "nominal_atomic_percent": {"Hf": 10.16, "La": 17.79, "O": 63.7, "Zr": 8.35}, "method": "One cell of this glass, which learned potentials quenched from the melt and DFT then relaxed. One cell's values scatter about the glass's. Springs kept the hot anions from pairing. So fast a quench leaves more disorder than a real glass has, and the composition may really crystallise or unmix. VASP then calculated the cells in r²SCAN+rVV10 at one k-point, without spin. A cell counts as relaxed if no force is over 0.15 eV/Å. A learned potential proposes how the ions follow a strain or a field, and directions in which it slides are pinned. That can leave one cell's modulus a fifth too high. The moduli are Voigt's averages, an upper bound. Neighbours are counted within 1.32 times the cation's usual distance to its three nearest anions, and their means are over the cations. The mean bond length averages each kind of bond's median. The formation energy is from the elements' crystals and molecules, whose runs had their own cutoff and k-meshes, with no correction. The electrons' responses are plain r²SCAN's. The spectrum is of independent electrons on a finer mesh, with the empty bands raised by HSE06's shift. Tauc's line is fitted where α is 30,000 to 200,000 per cm, and no gap is given where it ends well below the cells' lowest transitions. The index is at 633 nm, from ε∞ in a finite field, with that spectrum's dispersion.", "check_against_measurements": {"summary": "Against measurements on dense films and bulk glasses of oxides and oxynitrides, this method's mean error, and its root-mean-square error in a change, were: density 1% low and 5% (45 cases); Young's modulus 18% low and 21% (29 cases); index 1% high and 3% (34 cases); dielectric constant κ 3% low and 37% (76 cases); Tauc gap 13% low and 23% (31 cases, and 1 with no value). Over amorphous materials of all sorts, they were 1% high and 2% for 50 bond lengths, and 1% high and 13% for 53 coordination numbers. No formation energy or thermal conductivity was compared.", "properties": {"density": {"bar": "met", "least_change_taken_as_resolved": "12%"}, "Young's modulus": {"bar": "missed, with an error in a change of 21% (23% among films), against a bar of 11% and 64% for predicting no change", "least_change_taken_as_resolved": "26%"}, "refractive index": {"bar": "missed, with an error in a change of 4.1% among films, against a bar of 3.5% and 19% for predicting no change", "least_change_taken_as_resolved": "7%"}, "dielectric constant κ": {"bar": "missed, with an error in a change of 37% (45% among films), against a bar of 15% and 90% for predicting no change", "least_change_taken_as_resolved": "57%"}, "Tauc gap": {"bar": "missed, with an error in a change of 23%, against a bar of 9% and 39% for predicting no change", "least_change_taken_as_resolved": "26%"}, "mean bond length": {"bar": "missed, with an error in a change of 2.7% among films, against a bar of 2% and 22% for predicting no change", "least_change_taken_as_resolved": "4%"}, "mean coordination number": {"bar": "missed, with an error in a change of 13% (15% among films), against a bar of 10% and 69% for predicting no change", "least_change_taken_as_resolved": "17%"}}}, "known_limit": "In the comparison with measurements, five of nine films with much La or Zr had a calculated κ of 1.6 to 1.8 times the measured one, though two of LaLuO₃ had a third too little. So a rise in κ that comes from adding either may not be real.", "atoms_in_the_cell": {"Hf": 10, "La": 18, "O": 65, "Zr": 9}, "density_g_per_cm3": 6.964, "youngs_modulus_gpa": 112.233, "mean_coordination": 6.703, "mean_bond_length_angstrom": 2.332, "formation_energy_ev_per_atom": -3.746, "static_dielectric_constant": 24.207, "refractive_index": 2.108, "tauc_gap_ev": 5.256, "bulk_modulus_gpa": 103.622, "shear_modulus_gpa": 42.529, "electronic_dielectric_constant": 4.304, "hse06_gap_between_levels_at_gamma_ev": 5.11, "failures": [], "structure_from_the_learned_potential": {"cubic_cell_side_angstrom": 11.397, "positions_angstrom": {"Hf": [[0.917, 8.523, 2.087], [4.226, 3.645, 0.036], [8.129, 11.098, 8.591], [8.618, 4.964, 4.931], [5.302, 3.906, 8.512], [7.085, 2.166, 5.848], [6.324, 0.154, 3.5], [10.234, 11.135, 11.059], [7.665, 7.187, 2.714], [11.267, 3.909, 6.36]], "La": [[9.6, 3.592, 9.295], [2.253, 5.534, 8.276], [4.118, 7.013, 0.353], [7.319, 5.647, 11.096], [9.552, 10.49, 2.67], [7.313, 1.581, 0.172], [11.107, 7.292, 5.186], [3.484, 2.394, 5.774], [5.011, 7.976, 8.296], [4.8, 0.277, 8.696], [1.455, 1.711, 8.965], [2.153, 9.462, 10.2], [7.578, 9.147, 5.704], [1.824, 4.918, 3.806], [2.643, 0.824, 1.081], [9.662, 2.853, 2.564], [3.944, 8.766, 3.812], [5.808, 3.719, 2.993]], "O": [[9.384, 10.476, 6.951], [5.876, 6.728, 3.665], [2.255, 3.021, 11.094], [7.711, 9.139, 3.213], [1.741, 7.331, 3.606], [1.191, 5.52, 6.146], [8.691, 6.955, 4.517], [11.151, 4.984, 10.723], [3.215, 0.298, 10.264], [5.583, 10.808, 1.724], [0.67, 0.462, 10.949], [2.787, 8.812, 1.303], [8.949, 6.909, 1.077], [9.415, 4.978, 6.916], [6.596, 10.055, 7.677], [6.763, 6.991, 6.568], [9.428, 7.825, 7.136], [4.592, 5.487, 7.397], [10.619, 4.842, 4.477], [2.997, 5.059, 1.275], [1.227, 2.907, 5.281], [5.566, 10.124, 4.662], [3.251, 3.322, 8.211], [7.276, 4.537, 8.687], [6.911, 7.28, 9.366], [2.992, 7.3, 9.713], [8.491, 3.556, 11.383], [6.72, 4.207, 5.43], [4.018, 4.531, 4.556], [8.109, 1.333, 7.35], [10.547, 0.965, 3.922], [0.137, 7.916, 9.55], [6.689, 11.194, 10.1], [2.515, 10.316, 4.823], [3.432, 9.701, 8.115], [5.568, 2.301, 7.205], [0.754, 10.569, 8.525], [10.69, 2.119, 7.286], [2.808, 0.748, 7.239], [7.359, 1.76, 2.524], [8.005, 4.852, 2.973], [4.873, 9.103, 10.548], [4.62, 2.273, 1.409], [9.173, 1.077, 9.883], [4.619, 5.14, 10.054], [6.365, 7.743, 1.078], [0.471, 3.637, 2.16], [9.264, 6.16, 9.705], [9.429, 9.861, 9.554], [2.65, 1.503, 3.425], [10.811, 8.753, 3.458], [0.494, 4.016, 8.318], [8.959, 2.807, 5.146], [11.005, 9.186, 0.544], [0.673, 6.683, 1.065], [8.33, 10.398, 0.62], [9.827, 1.001, 1.19], [1.04, 10.705, 2.392], [4.096, 7.609, 5.769], [0.374, 11.36, 5.932], [0.808, 8.563, 6.77], [7.911, 0.26, 4.834], [5.609, 4.819, 1.042], [5.43, 2.577, 10.114], [5.541, 1.68, 4.55]], "Zr": [[1.148, 4.535, 0.601], [6.43, 9.663, 0.311], [5.213, 6.001, 5.508], [8.17, 6.434, 8.009], [1.182, 0.379, 4.067], [1.992, 10.263, 6.793], [9.904, 0.846, 5.96], [10.539, 7.035, 11.114], [10.725, 9.089, 8.13]]}}, "structure_relaxed_by_dft": {"cubic_cell_side_angstrom": 11.359, "positions_angstrom": {"Hf": [[0.924, 8.538, 2.077], [4.187, 3.587, 0.035], [8.126, 11.048, 8.583], [8.578, 4.945, 4.897], [5.275, 3.894, 8.481], [7.067, 2.154, 5.833], [6.37, 0.065, 3.504], [10.225, 11.087, 11.03], [7.621, 7.213, 2.723], [11.217, 3.88, 6.337]], "La": [[9.536, 3.536, 9.257], [2.24, 5.511, 8.24], [4.039, 6.964, 0.387], [7.305, 5.623, 11.096], [9.563, 10.506, 2.686], [7.238, 1.558, 0.191], [11.091, 7.239, 5.134], [3.503, 2.332, 5.753], [4.981, 7.949, 8.27], [4.803, 0.258, 8.648], [1.462, 1.691, 8.993], [2.11, 9.449, 10.128], [7.59, 9.104, 5.712], [1.84, 4.825, 3.766], [2.992, 0.44, 1.214], [9.635, 2.91, 2.463], [3.928, 8.761, 3.829], [5.779, 3.656, 2.972]], "O": [[9.367, 10.435, 6.953], [5.813, 6.797, 3.673], [2.223, 3.164, 10.894], [7.631, 9.197, 3.197], [1.745, 7.301, 3.537], [1.201, 5.445, 6.095], [8.645, 6.953, 4.508], [10.919, 4.942, 10.853], [3.26, 0.34, 10.247], [5.443, 10.724, 1.764], [0.732, 0.329, 10.9], [2.806, 8.979, 1.342], [8.916, 6.941, 1.104], [9.379, 4.955, 6.875], [6.591, 9.997, 7.678], [6.72, 6.989, 6.556], [9.393, 7.778, 7.091], [4.599, 5.513, 7.403], [10.576, 4.811, 4.443], [3.008, 4.974, 1.369], [1.18, 2.793, 5.229], [5.553, 10.087, 4.717], [3.244, 3.336, 8.089], [7.266, 4.5, 8.663], [6.846, 7.21, 9.359], [2.974, 7.249, 9.722], [8.415, 3.515, 0.029], [6.691, 4.205, 5.416], [4.025, 4.475, 4.566], [8.078, 1.331, 7.343], [10.483, 1.047, 3.893], [0.168, 7.892, 9.508], [6.669, 11.141, 10.076], [2.583, 10.464, 4.787], [3.396, 9.668, 8.067], [5.547, 2.288, 7.176], [0.73, 10.541, 8.445], [10.648, 2.111, 7.284], [2.779, 0.755, 7.244], [7.367, 1.692, 2.544], [7.926, 4.879, 2.946], [4.822, 9.102, 10.526], [4.72, 2.173, 1.334], [9.176, 1.066, 9.835], [4.559, 5.09, 10.036], [6.304, 7.701, 1.082], [0.479, 3.677, 2.133], [9.239, 6.22, 9.655], [9.402, 9.791, 9.546], [2.696, 1.585, 3.306], [10.748, 8.693, 3.415], [0.437, 4.042, 8.325], [8.924, 2.816, 5.141], [10.945, 9.171, 0.564], [0.823, 6.745, 0.921], [8.261, 10.412, 0.664], [9.855, 1.018, 1.168], [1.0, 10.698, 2.463], [4.002, 7.562, 5.755], [0.347, 11.313, 5.852], [0.806, 8.532, 6.701], [7.941, 0.224, 4.848], [5.572, 4.777, 1.029], [5.398, 2.549, 10.043], [5.558, 1.616, 4.531]], "Zr": [[1.145, 4.564, 0.563], [6.381, 9.615, 0.318], [5.17, 5.991, 5.491], [8.127, 6.39, 7.983], [1.163, 0.559, 4.039], [1.976, 10.245, 6.722], [9.862, 0.851, 5.935], [10.488, 7.048, 11.08], [10.687, 9.038, 8.079]]}}, "run_times": ["melt and quench on the learned potential PET-MAD-S 1.6 (with VASP's single points, to correct its pressure), 6 runs (99 to 102 atoms): 7,723 to 15,906 s each on 4 vCPUs (AMD EPYC).", "r²SCAN+rVV10 relaxation in VASP, 6 runs (99 to 102 atoms): 396 to 2,182 s each on 16 vCPUs (AMD EPYC, Intel Xeon).", "r²SCAN response to a field in VASP, 4 runs (99 to 102 atoms): 2,109 to 5,748 s each on 16 vCPUs (AMD EPYC, Intel Xeon).", "r²SCAN+rVV10 force constants in VASP, 4 runs (99 to 102 atoms): 695 to 2,248 s each on 16 vCPUs (AMD EPYC, Intel Xeon).", "r²SCAN+rVV10 elastic constants in VASP, 6 runs (99 to 102 atoms): 1,728 to 4,019 s each on 16 vCPUs (AMD EPYC, Intel Xeon).", "HSE06 levels in VASP, 4 runs (99 to 102 atoms): 395 to 789 s each on 16 vCPUs (AMD EPYC, Intel Xeon).", "r²SCAN optical spectrum in VASP, 4 runs (99 to 102 atoms): 850 to 1,591 s each on 16 vCPUs (AMD EPYC, Intel Xeon)."]}